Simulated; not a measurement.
{"formula": "Sr2PdPt3As4", "space_group": "P-4m2", "property": "plasma frequency and Fermi velocity", "method": {"name": "r²SCAN", "program": "The DFT code and BoltzTraP2 26.3.1", "known_error": "In our tests on 28 metals, its plasma frequencies missed the measured ones by 13% in the median and were mostly too high, most of all in the magnets Fe and FeSn, at 1.7 and 2.6 times the measured."}, "notes": ["BoltzTraP2 interpolated the bands from 115 irreducible k-points. The sums over the Fermi surface are at 300 K, without spin–orbit coupling. The plasma frequency is Drude's, unscreened. All electrons are taken to have one mean free path λ, which isn't calculated. Correlations that make electrons heavier are left out."], "values": {"plasma_frequency_eV": 3.81, "rms_fermi_velocity_1e5_m_per_s": 4.32, "resistivity_times_mean_free_path_1e-16_ohm_m2": 18.3, "lowest_plasma_frequency_eV": 2.64, "highest_plasma_frequency_eV": 4.28, "resistivity_times_mean_free_path_along_best_axis_1e-16_ohm_m2": 14.1, "resistivity_times_mean_free_path_along_worst_axis_1e-16_ohm_m2": 45.5}, "structure": {"cell": {"a": 4.488, "c": 9.931}, "sites": [["Sr", "2g", 0, 0.5, 0.2507], ["Pd", "1a", 0, 0, 0], ["Pt", "1b", 0.5, 0.5, 0], ["Pt", "2g", 0, 0.5, 0.6176], ["As", "1c", 0.5, 0.5, 0.5], ["As", "1d", 0, 0, 0.5], ["As", "2g", 0, 0.5, 0.8699]], "relaxed_in": "r²SCAN", "starting_structure": "a calculated one from the Alexandria database"}, "ground_state": {"method": "r²SCAN", "program": "dft", "energy_above_hull_meV_per_atom": 54, "magnetic_order": "none"}, "notes_on_the_results": {"notes": ["The plasma frequency is 4.28 eV in the ab plane and 2.64 along c, with a root mean square of 3.81. On their own k-mesh, these sums have 0.59 states per eV and atom at the Fermi level.", "The resistivity times λ is 14.1 × 10⁻¹⁶ Ω m² in the ab plane and 45.5 along c, with a harmonic mean of 18.3."]}, "run_times": {"this_property": ["r²SCAN single point with band energies (10 atoms, 216 k-points, bands at 50 k-points): 35 s on 4 vCPUs (AMD EPYC).", "r²SCAN single point with band energies, 2 runs (10 atoms, 216 k-points): 17 s (bands at 115 k-points) and 37 s (bands at 320 k-points) on 16 vCPUs (AMD EPYC).", "BoltzTraP2, band interpolation and Boltzmann transport, 2 runs (10 atoms, 5 bands): 6 s (50 irreducible k-points) and 8 s (115 irreducible k-points) on 4 vCPUs (Intel Xeon).", "Together these used 18 vCPU-minutes."]}}